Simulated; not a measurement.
{"step": "Al(CH3)2Cl* → Al(CH3)2* + Cl*", "face": "Al₃Ti(110)", "about": "Part of a network of reactions for the thermal atomic layer deposition of Al3Ti on itself. The slab was cut from the crystal at rev-vdW-DF2's lattice (a = 3.833, c = 8.610 Å), and is 8.1 Å thick, with its lowest 57% of atoms held and Al outermost. In rev-vdW-DF2 it had the lowest surface energy of 23 endings of 9 low-index faces that aren't polar, each in its smallest cell, at chemical potentials midway between those of the film's equilibria with its two neighbouring solids. In rev-vdW-DF2's tests of this slab with Cl, CO and an adatom, a finer k-mesh than the energies' moved an energy of adsorption by up to 0.03 eV (1.9%), a wider cell (where the site was the same) by 0.007 eV (0.5%), and more held layers by 0.07 eV (4.5%), where the percentages are of those energies' mean size.", "method": "Plane-wave PAW DFT in our DFT code. rev-vdW-DF2 made the structures and vibrations, from starts that learned potentials proposed, and r²SCAN+rVV10, optB88-vdW and RPBE are single points on those structures. optB88-vdW is close kin to rev-vdW-DF2, so their agreement shows little, and RPBE has no dispersion, so it binds large fragments too weakly. A star marks what is adsorbed. Each fragment is alone in its cell on a clean face, where a film that grows is crowded and rough. Energies are electronic, with no zero-point energy unless they say so. The slab is Al66Ti18, with its lowest 48 atoms held, in a cell of 1.40 nm² by 25 Å, with a dipole correction. Its k-mesh is 2×2 shifted for structures and 3×3 shifted for energies, which are extrapolated from a Gaussian smearing of 0.2 eV. Each energy had a search for lower electronic states. rev-vdW-DF2's also tested for a magnet, and the other methods have spin only where it found one. Wavenumbers are with the slab held still, so by the reduced mass the stretch of a bond to one of its atoms is too low, by up to about half where that atom is much the lighter. Reactants and products are each at their lowest found, and apart, from runs that aren't among those timed here. For a metal complex that any cycle doses, a whole silane, H2, O2, O3 and N2O, that is only among the forms in which it lands from the gas. Free molecules and solids were relaxed in rev-vdW-DF2 too, in cells and meshes of their own, and each method has one cutoff for them and the slab. Atoms count as bonded within 1.22 times the sum of their covalent radii plus 0.1 Å, and hollows of different stacking aren't told apart.", "search": "The learned potential PET-MAD began 18 scans and 40 guesses with the bonds half made, and refined the lowest, which it also tried at 24 other places. Another learned potential climbed from 32 copies of the lowest tops. DFT tried 4 of the lowest paths, and a lower one may exist. Moves between sites and conformers are taken to be faster than the step. One calculator jumped between all these structures, which is the likely cause of any warning on its trajectory's energy.", "known_errors": ["Against 15 barriers of small molecules on Ru, Rh, Ir and NiAl, derived from measurements (three are those of functionals that match molecular beams, one of them RPBE), the mean absolute error was 0.41 eV (46% of the mean size) in rev-vdW-DF2, 0.50 (55%) in r²SCAN+rVV10, 0.35 (39%) in optB88-vdW and 0.16 (18%) in RPBE. On average rev-vdW-DF2 put the 7 from the gas 0.56 eV (77%) too low, the 5 splittings on the surface 0.29 eV (31%) too low and the 3 recombinations 0.28 eV (22%) too high. In rev-vdW-DF2, 29 differences between them of over 0.2 eV (0.87 on average) were 58% off, and 86% had the right sign. So rev-vdW-DF2 missed our pass mark (0.2 eV and 25%, with differences under 50% off and 85% right in sign). RPBE met it. Trends between faces are barely tested. No measured case had a halogen, a precursor or a large ligand, or was on Mo or a silicide.", "In all 26 whole reactions that were checked against tabulated enthalpies (of metal halides, carbonyls and RuO₄), all four methods put the way from the gaseous precursor to the film too far uphill, by a mean 1.6 to 1.9 eV a molecule (47% to 57% of the mean size). Their spread doesn't show this error, and how it's shared among the steps is unknown.", "A random 162 steps were searched again on PET-MAD alone, about three times as hard and from another seed. In rev-vdW-DF2 its top was over 0.1 eV lower (about 14% of a typical barrier) in 24, and that much higher in 11. Only 10 of the lower ones were converged saddles that lead to the products, and those were at most 0.5 eV lower.", "As a test of the program alone, VASP made r²SCAN+rVV10 single points on the same structures for 1099 steps of smaller fragments without spin. Its barriers differed from our DFT code's by a mean 0.004 eV (0.6% of their mean size), and by at most 0.03."], "outcome": "On the lowest proposed path DFT couldn't converge this step's saddle, so the barrier is only an estimate, which may be too high or too low. The top is no stationary point: DFT relaxed it with its reacting coordinates held where PET-MAD's path was highest, and with springs on any other bond within the adsorbate that was about to part. ", "reaction_energy_eV": {"rev-vdW-DF2": -0.05, "r²SCAN+rVV10": -0.1, "optB88-vdW": -0.05, "RPBE": -0.16, "range": "0.11 eV, of values near zero (0.05 eV without RPBE)", "signs": "agree"}, "in_rev-vdW-DF2": {"apart": {"Al(CH3)2Cl*": "Al to 4 Al and 1 Ti; Cl to 2 Al", "Al(CH3)2*": "Al to 4 Al and 1 Ti", "Cl*": "Cl to 2 Al"}, "at_the_top": {"bonds_to_the_slab_Å": {"Al1–Ti(s)": [2.66], "Al1–Al(s)": [2.69, 2.88, 2.96, 3.08], "C2–Al(s)": [2.11], "Cl10–Al(s)": [2.3]}, "own_bonds_Å": {"Al1–C2": 2.41, "Al1–C6": 1.97}, "bader_charge_e": -1.33, "bader_charges_e": {"Al1": 1.0, "C2": -0.85, "C6": -0.71, "Cl10": -0.83}, "work_function_eV": {"clean": 4.3, "with_it": 4.39}, "d_band_centre_of_the_bonded_atoms_when_clean_eV": 1.23, "largest_move_of_a_slab_atom_Å": 0.21, "wavenumbers_cm-1": "67i 35 45 58 101 118 126 153 195 213 230 242 391 536 610 627 645 665 1174 1184 1378 1396 1399 1403 2893 2923 2952 2988 2998 3014", "structure_Å": "Al1 0.00 0.00 1.37; C2 -1.30 1.81 2.30; H3 -0.41 2.15 2.85; H4 -1.73 0.93 2.83; H5 -2.06 2.60 2.44; C6 0.89 -0.46 3.07; H7 1.98 -0.34 2.96; H8 0.69 -1.51 3.32; H9 0.56 0.16 3.92; Cl10 -2.15 -2.01 2.18; Ti(s) 0.09 -0.16 -1.28; Al(s) 1.48 2.00 -0.08; Al(s) -1.29 -2.32 0.07; Al(s) -1.33 2.03 0.21; Al(s) 1.46 -2.32 -0.05"}}, "notes": ["In rev-vdW-DF2, r²SCAN+rVV10, RPBE the top lies below the reactants or the products, so the barrier is only the rise to the higher of those."], "run_times": ["a search for a fragment's poses with the learned potential PET-MAD (94 atoms): 1,115 s on 16 vCPUs (Intel Xeon).", "a search for a step's saddles with the learned potential PET-MAD (94 atoms): 1,293 s on 16 vCPUs (Intel Xeon).", "rev-vdW-DF2 search for a saddle and its ends in our DFT code, with the learned potential PET-MAD choosing the steps, 2 runs (94 atoms): 492 to 1,403 s each on 16 vCPUs (Intel Xeon).", "rev-vdW-DF2 relaxation of a slab in our DFT code (84 atoms): 22 s on 16 vCPUs (AMD EPYC).", "rev-vdW-DF2 single point on a slab in our DFT code, with a search for lower electronic states, 3 runs (84 to 94 atoms): 16 to 228 s each on 16 vCPUs (AMD EPYC).", "r²SCAN+rVV10 single point on a slab in our DFT code, with a search for lower electronic states, 2 runs (84 to 94 atoms): 87 to 100 s each on 16 vCPUs (AMD EPYC).", "optB88-vdW single point on a slab in our DFT code, with a search for lower electronic states, 2 runs (84 to 94 atoms): 23 to 126 s each on 16 vCPUs (AMD EPYC, Intel Xeon).", "RPBE single point on a slab in our DFT code, with a search for lower electronic states, 2 runs (84 to 94 atoms): 21 to 29 s each on 16 vCPUs (AMD EPYC).", "searches for saddles and their ends with a learned potential, and not DFT (94 atoms): 8 s on one shared H100.", "rev-vdW-DF2 force constants of an adsorbate by finite differences in our DFT code, 2 runs (94 atoms): 322 to 346 s each on 16 vCPUs (AMD EPYC)."]}